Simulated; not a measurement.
{"formula": "LiAg2(BF4)F2", "space_group": "P1", "property": "effective masses", "method": {"name": "r²SCAN without spin–orbit coupling or phonons, as the bare bands' conductivity masses, averaged over each edge's carriers at 300 K", "program": "The DFT code and BoltzTraP2 26.3.1", "known_error": "We have no test on bands as narrow as its holes', whose masses depend strongly on the functional, and whose real carriers often hop as small polarons, while in our tests the electrons' masses of 12 semiconductors were 8% off HSE06's."}, "notes": ["A carrier's mass is the harmonic mean over directions.", "The distance to the next band is the least at one k-point, among the states within 0.1 eV of the edge.", "Values are capped at 50 mₑ. A heavier mass is only rough, and the interpolation's noise can make it far too light.", "The remaining notes are on the crystal's structure and ground state.", "r²SCAN puts Cu's and Ag's filled d levels too high, so such a compound's gap is typically 1 to 2 eV too narrow, and can close."], "caution": "The crystal's structure or ground state is in some doubt; see the notes after the results.", "values": {"electron_mass_mₑ": 0.8, "electron_masses_by_direction_mₑ": {"at 6° from [1−10]": 0.63, "at 25° from [11−1]": 0.87, "at 12° from c": 1.0}, "electron_density_of_states_mass_mₑ": 0.81, "effective_density_of_conduction_states_at_300_K_per_cm3": 1.8e+19, "conduction_bottom_at": "Γ", "distance_to_the_next_conduction_band_eV": 4.69, "hole_mass_mₑ": 4.6, "hole_masses_by_direction_mₑ": {"at 7° from [1−10]": 2.2, "at 14° from [110]": 5.0, "normal to the ab plane": "over 50"}, "hole_density_of_states_mass_mₑ": 7.1, "effective_density_of_valence_states_at_300_K_per_cm3": 4.7e+20, "valence_top_at": "Γ", "distance_to_the_next_valence_band_eV": 0.39}, "structure": {"cell": {"a": 4.406, "b": 4.934, "c": 6.003, "alpha": 78.6, "beta": 82.99, "gamma": 87.92}, "sites": [["Li", "1a", 0, 0, 0], ["Ag", "1a", 0.3687, 0.9288, 0.5041], ["Ag", "1a", 0.8761, 0.5114, 0.5435], ["B", "1a", 0.4643, 0.4665, 0.0605], ["F", "1a", -0.0536, 0.0748, 0.6964], ["F", "1a", 0.3433, 0.2361, 0.0018], ["F", "1a", 0.33, 0.7101, 0.9512], ["F", "1a", 0.404, 0.4466, 0.3005], ["F", "1a", 0.778, 0.4705, 0.9962], ["F", "1a", 0.8218, 0.8952, 0.2942]], "relaxed_in": "r²SCAN", "starting_structure": "a calculated one from the Alexandria database"}, "ground_state": {"method": "r²SCAN", "program": "dft", "energy_above_hull_meV_per_atom": 55, "magnetic_order": "none"}, "notes_on_the_results": {"notes": ["Holes, whose edge lies at Γ: 2.21 mₑ at 7° from [1−10], 5.01 at 14° from [110] and 380 normal to the ab plane, with a harmonic mean of 4.58. Their density-of-states mass, with all bands and valleys, is 7.07 mₑ. At the edge's own wavevector, the next band lies 0.66 eV lower. Among the states within 0.1 eV of the edge, that vertical distance falls to about 0.39 eV.", "The remaining notes are on the crystal's structure and ground state.", "The crystal's relaxation moved far from the starting structure."]}, "run_times": {"this_property": ["r²SCAN single point with band energies, 5 runs (10 atoms, 75 k-points): from 9 s (bands at 320 k-points) to 14 s (bands at 264 k-points) on 16 vCPUs (Intel Xeon), summing to 55 s.", "BoltzTraP2, band interpolation and Boltzmann transport (10 atoms, 3 bands, 740 irreducible k-points): 13 s on 4 vCPUs (AMD EPYC).", "Together these used 16 vCPU-minutes."]}}